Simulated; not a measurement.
{"material": "amorphous B₅₉H₄₁ at 1.820 g/cm³", "nominal_atomic_percent": {"B": 59.0, "H": 41.0}, "how_its_cells_were_made": "Learned potentials (NEPs) cooled 6 melts of about 141 atoms (starting temperature 2100 to 2500 K) at 4.6 to 22 K/ps, at the stated density. Of several coolings of each, the amorphous one of lowest energy was annealed by the learned potential PET-MAD. The amorphous ones were 6 from NEP89. VASP, in r²SCAN+rVV10 without spin, then relaxed each glass's atoms at 0 K. Springs hindered gas molecules from forming while it was hot. The density is an input. So fast a quench leaves far more dangling bonds than a real film has, and the composition may really crystallise or unmix.", "remarks": ["Some of these results are doubtful; see the notes after them."], "cells": 4, "density": {"method": "It's an input.", "g_per_cm3": 1.82}, "pressure": {"method": "The static pressure at that density, in r²SCAN+rVV10 by our DFT code.", "known_error": "It was within 1.5 GPa of VASP's in 19 films. It depends on the quench, and isn't a prediction of a deposited film's stress.", "caution": "Some of these results are doubtful; see the notes after them.", "gpa": 13.7, "notes_on_the_results": {"caution": ["At this density the quenched network is strongly compressed, so the values below aren't those of a film that is free of stress."]}}, "thermal_conductivity": {"method": "Calculated by the harmonic theory of Allen and Feldman, in r²SCAN+rVV10 without spin, by our plane-wave PAW DFT code. That relaxed each cell's atoms again at its volume, to 0.003 eV/Å, and found its force constants by perturbation theory, at 500 eV and the k-point (¼, ¼, ¼). They were interpolated to 4×4×4 wavevectors, with the long-ranged forces of the Born charges. Those forces are left out in cell 1, where the filled and empty levels at that k-point, which may be a defect's, lie within 0.5 eV, and the levels there are smeared by 0.05 eV. A mode's diffusivity sums its couplings to the others by the heat flux, and we gave that sum's delta function a Gaussian's standard deviation of 2 meV, which is four spacings of the lower half of the modes. The modes have Bose–Einstein statistics, and the structure is frozen at every temperature. Anharmonicity, the long free paths of sound waves, any electrons' heat and a film's interfaces are left out.", "known_error": "It failed its check, and can read far too low. For 17 films of silicon nitride, silicon and carbon at room temperature, it gave a median 0.7 of the measured value, and 0.4 to 1.0 for eight in ten. It told them apart no better than one constant does. Hydrogenated silicon came out at a third of the measured value, and a bulk diamond-like carbon at under a tenth. Three carbon films read 0.8 to 1.5 at room temperature, and 0.4 to 0.9 at 100 K.", "numerical_tests": "In tests on ten networks' cells, more k-points moved the value at 300 K by 1% or less, and the Born charges' forces by up to 3%. Twice the atoms raised silicon's by 11%. VASP's force constants, with our own sum, agreed within about 1% in one cell.", "cautions": ["Some of these results are doubtful; see the notes after them."], "at_300_k_w_per_m_k": 0.766, "its_standard_error_over_the_cells": 0.01, "by_cell_at_300_k_w_per_m_k": {"1": 0.783, "2": 0.741, "3": 0.791, "4": 0.749}, "thermal_diffusivity_at_300_k_mm2_per_s": 0.321, "by_temperature_w_per_m_k": {"100 K": 0.315, "150 K": 0.442, "200 K": 0.558, "250 K": 0.668, "300 K": 0.766, "400 K": 0.919, "500 K": 1.02, "600 K": 1.09}, "notes_on_the_results": {"cautions": ["In cells 2, 3 and 4, halving or doubling the Gaussian changes the value at 300 K by 10 to 11%.", "In every cell, halving or doubling the Gaussian changes the value at 100 K by 24 to 29%."]}}, "minimum_thermal_conductivity": {"method": "Cahill and Pohl's formula, for comparison, with the speeds of sound from Voigt's averages of VASP's r²SCAN+rVV10 elastic constants. For those a learned potential proposed how the ions follow a strain.", "known_error": "For 17 films, the value at 300 K was a median 0.75 of the measured one, and 0.55 to 1.5 for eight in ten. It told them apart no better than one constant does.", "longitudinal_and_transverse_speeds_km_per_s": [10.5, 5.97], "at_300_k_w_per_m_k": 2.0, "at_high_temperature_w_per_m_k": 3.7}, "thermodynamics": {"method": "Our harmonic sums over the same r²SCAN+rVV10 modes of our DFT code, at constant volume.", "known_error": "They weren't checked against measurements. They leave out anharmonicity, expansion, the glass transition and the configurational entropy.", "heat_capacity_j_per_g_k": {"100 K": 0.194, "150 K": 0.41, "200 K": 0.695, "250 K": 1.01, "300 K": 1.31, "400 K": 1.81, "500 K": 2.18, "600 K": 2.44}, "vibrational_entropy_at_300_k_j_per_k_and_mole_of_atoms": 5.19, "zero_point_energy_mev_per_atom": 188.0}, "vibrations": {"method": "Our sums over the same harmonic r²SCAN+rVV10 modes and Allen–Feldman diffusivities of our DFT code, with the cells pooled. A participation ratio is 1 where all atoms share a mode's energy equally.", "known_error": "They weren't checked against measurements. In four cells of various glasses, VASP's wavenumbers agreed within about 5 cm⁻¹ (root mean square). So small a cell describes the lowest band poorly, and overstates a localised mode's participation ratio.", "columns": ["per cent of the modes", "their mean diffusivity in mm²/s", "per cent of the conductivity at 300 K", "their mean participation ratio at Γ", "per cent of the infrared intensity at Γ, by the Born charges of cells 2, 3 and 4"], "by_wavenumber_per_cm": {"0 to 200": [3.7, 1.308, 40.5, 0.34, 1.3], "200 to 400": [7.4, 0.396, 22.2, 0.31, 3.3], "400 to 600": [13.1, 0.161, 11.4, 0.29, 7.1], "600 to 800": [20.8, 0.175, 13.5, 0.36, 10.5], "800 to 1000": [26.6, 0.182, 10.8, 0.35, 12.7], "1000 to 1200": [13.0, 0.084, 1.6, 0.18, 6.2], "1200 to 1400": [0.8, 0.002, 0.0, 0.02, 2.1], "1400 to 1600": [0.3, 0.0, 0.0, 0.01, 0.8], "1600 to 1800": [0.5, 0.03, 0.0, 0.01, 17.3], "1800 to 2000": [0.4, 0.003, 0.0, 0.01, 1.2], "2000 to 2200": [0.7, 0.011, 0.0, 0.01, 14.5], "2200 to 2400": [0.4, 0.005, 0.0, 0.01, 7.2], "2400 to 2600": [0.3, 0.006, 0.0, 0.01, 0.5], "2600 to 2800": [7.3, 0.004, 0.0, 0.01, 10.9], "2800 to 3000": [4.6, 0.002, 0.0, 0.01, 4.4]}}, "dielectric_response": {"method": "Perturbation theory in r²SCAN+rVV10 by our DFT code, on a shifted 2×2×2 mesh, with the ions' part from the harmonic modes at Γ. One soft mode can dominate that part in a cell, so these are medians over cells 2, 3 and 4.", "known_error": "These weren't checked against measurements, and defect levels in a quenched cell's gap can inflate them. In 16 cells the electronic constant was a median 7% above that of a method in VASP, and the static one 11%.", "electronic_dielectric_constant": 6.85, "static_dielectric_constant": 8.43, "mean_born_charges_e": {"B": 0.14, "H": -0.2}}, "notes_on_the_results": {"remarks": ["At this density 2 of the 6 melts ended with a large hole, or with no network that runs through the cell in all three directions, and are left out."]}, "run_times": ["r²SCAN+rVV10 relaxation, perturbation theory and Allen–Feldman sums in our DFT code (142 atoms): 448 s on 16 vCPUs (AMD EPYC).", "r²SCAN+rVV10 relaxation, perturbation theory with a field and Allen–Feldman sums in our DFT code, 3 runs (138 to 142 atoms): 320 to 572 s each on 16 vCPUs (AMD EPYC)."]}